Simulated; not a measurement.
{"formula": "C15H12CoN6O3", "space_group": "P-1", "property": "surface energy and band edges", "of": {"face": "(0 1 0)", "terminations": ["H (out of CNH2), with H at 0.68 Å, C (out of CH) at 0.92 Å, H at 1.44 Å, O at 1.72 Å, H at 1.88 Å and Co at 2.10 Å beneath it as cut", "N, with C at 0.67 Å, H at 0.92 Å, H (out of CH) at 1.04 Å, N at 1.20 Å, C3NH at 1.53 Å, H at 1.74 Å, CNH (out of CNH2) at 1.95 Å and C at 2.24 Å beneath it as cut"]}, "method": {"name": "r²SCAN+rVV10 on a slab", "program": "dft"}, "notes": ["The cut isn't flat, but goes round some atoms.", "The cut breaks 2.2 Co–N (2.07 to 2.09 Å) bonds per nm², besides 1.1 H···N (1.77 Å) hydrogen bonds, for the two new faces together.", "The slab's two sides differ, so its energy and stress are their means, and any pair of numbers is in the order of the terminations.", "The slab is bare and stoichiometric. A learned potential (PET-OMat) chose its cut.", "The remaining notes are on the crystal's structure and ground state.", "Without a U, the gap in r²SCAN+rVV10 of a compound with moments on an open d shell can be several times too narrow.", "r²SCAN+rVV10 can choose the wrong magnetic order, or give one to a crystal that really has none."], "caution": "Some of these results are doubtful; see the notes after them.", "structure": {"cell": {"a": 7.628, "b": 8.645, "c": 12.262, "alpha": 88.54, "beta": 82.25, "gamma": 87.67}, "sites": [["Co", "1a", 0, 0, 0], ["Co", "1g", 0, 0.5, 0.5], ["C", "2i", 0.032, 0.3635, 0.2635], ["C", "2i", 0.0842, 0.1523, 0.5755], ["C", "2i", 0.1271, 0.0175, 0.7423], ["C", "2i", 0.1628, 0.6967, 0.1024], ["C", "2i", 0.1549, 0.023, 0.6271], ["C", "2i", 0.2728, 0.9142, 0.5706], ["C", "2i", 0.3096, 0.2283, 0.9752], ["C", "2i", 0.3517, 0.9517, 0.2892], ["C", "2i", 0.3685, 0.8526, 0.4768], ["C", "2i", 0.3846, 0.4099, 0.3993], ["C", "2i", 0.3914, 0.7914, 0.5793], ["C", "2i", 0.4213, 0.8482, 0.3631], ["C", "2i", 0.4251, 0.6859, 0.7599], ["C", "2i", 0.4461, 0.2602, 0.6777], ["C", "2i", 0.4769, 0.6878, 0.646], ["O", "2i", 0.0668, 0.5445, 0.6529], ["O", "2i", 0.189, 0.8275, 0.0293], ["O", "2i", 0.1668, 0.1614, 0.0465], ["N", "2i", 0.0262, 0.2636, 0.5364], ["N", "2i", 0.1049, 0.0152, 0.8379], ["N", "2i", 0.266, 0.4877, 0.4386], ["N", "2i", 0.2962, 0.0375, 0.2267], ["N", "2i", 0.3334, 0.3492, 0.7088], ["N", "2i", 0.3758, 0.6875, 0.8536], ["H", "2i", 0.0762, 0.2567, 0.3022], ["H", "2i", 0.0678, 0.6193, 0.0754], ["H", "2i", 0.0509, 0.664, 0.7986], ["H", "2i", 0.155, 0.4749, 0.6826], ["H", "2i", 0.1484, 0.4233, 0.2242], ["H", "2i", 0.2129, 0.1195, 0.1133], ["H", "2i", 0.1129, 0.7384, 0.1842], ["H", "2i", 0.2891, 0.6332, 0.1053], ["H", "2i", 0.2598, 0.7884, 0.9615], ["H", "2i", 0.2546, 0.2859, 0.907], ["H", "2i", 0.3734, 0.312, 0.0204], ["H", "2i", 0.4075, 0.139, 0.9429]], "relaxed_in": "r²SCAN+rVV10", "starting_structure": "a measured one from the Crystallography Open Database", "slab": {"atoms": 222, "thickness_A": 25.9, "surface_cell": {"a": 7.63, "b": 12.26, "gamma": 97.8}}}, "values": {"mean_surface_energy_J_per_m2": null, "ionisation_energy_eV": null, "electron_affinity_eV": null}, "ground_state": {"method": "r²SCAN+rVV10", "program": "dft", "energy_above_hull_meV_per_atom": 384, "magnetic_order": "ferromagnetic", "kind_of_order_is_decided_in_this_method": false}, "notes_on_the_results": {"notes": ["As cut, the slab has an electric field inside, from a polar cut or from charge that passes between its sides, and it wasn't relaxed. Another termination of this face needn't have one. Such a field tilts a slab's levels, and makes its energy depend on its thickness. So its figures are unreliable, and none is given as a value.", "The remaining notes are on the crystal's structure and ground state.", "Its volume ends 6% smaller than in the measured structure from which it began. The calculation leaves out thermal and zero-point expansion.", "The magnetic order is undecided, since the lowest states are too close to rank with confidence. The spins lie 7.4 Å or more apart and hardly couple, so they would be paramagnetic at all but the lowest temperatures."], "on_the_method": {"known_error": "None applies, since it gives no value."}}, "run_times": {"this_property": ["The learned potential PET-OMat, first guess at the structure, which DFT may not use (74 atoms): 64 s on 4 vCPUs (AMD EPYC).", "The learned potential PET-OMat, screening and relaxations of candidate slabs, 10 runs: from 8 s (at most 96 atoms) to 25 min (at most 200 atoms, 10 faces) on 16 vCPUs, summing to 72 min.", "r²SCAN+rVV10 relaxation in a fixed cell, 5 runs (spin-polarised, cell with vacuum): from 4.2 min (148 atoms, 4 k-points, 14 steps) to 29 min (222 atoms, 6 k-points, 25 steps) on 16 vCPUs, summing to 52 min.", "r²SCAN+rVV10 single point, 15 runs (spin-polarised): from 46 s (74 atoms, 20 k-points) to 13 min (74 atoms, 320 k-points) on 16 vCPUs, summing to 65 min.", "r²SCAN+rVV10 single point, 2 runs (222 atoms, spin-polarised, cell with vacuum): 18 min (40 k-points) and 19 min (25 k-points) on 32 vCPUs (Intel Xeon).", "r²SCAN+rVV10 single point with band energies, 3 runs (spin-polarised): from 25 s (74 atoms, 12 k-points, bands at 1 k-point) to 12 min (222 atoms, 8 k-points, bands at 17 k-points, cell with vacuum) on 16 vCPUs, summing to 18 min.", "HSE06 single point with band energies (74 atoms, 12 k-points, bands at 2 k-points, spin-polarised): 1.8 min on 32 vCPUs (AMD EPYC).", "HSE06 single point (148 atoms, 4 k-points, spin-polarised, cell with vacuum): 22 min on 16 vCPUs (Intel Xeon).", "Together these used 82 vCPU-hours.", "These runs were for 5 cuts of its faces together."]}}